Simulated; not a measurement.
{"formula": "Ag3VS4", "space_group": "P-43m", "property": "large polarons", "method": {"name": "r²SCAN+rVV10, by Fröhlich's model and Feynman's solution of it, from the band masses, the Born charges and the vibrations at Γ, with the response to a field in r²SCAN", "program": "dft", "known_error": "In our tests on six simple semiconductors and halides, the electrons' coupling lay within 20% of the value that follows from measurements in five (listed by Devreese, arXiv:cond-mat/0004497) and was half of it in CuCl (whose measured phonon we took from memory), and holes, edges of d or f bands and compounds of Pb, Bi or Po weren't tested."}, "notes": ["Masses are in electron masses, at the polar phonons' energy from each band edge, and α is the Fröhlich coupling. The model leaves out short-range forces, which can trap a carrier whatever its α.", "The remaining notes are on the crystal's structure and ground state.", "r²SCAN+rVV10 puts Cu's and Ag's filled d levels too high, so such a compound's gap is typically 0.6 to 1.1 eV too narrow, and can close."], "caution": "Some of these results are doubtful; see the notes after them.", "structure": {"cell": {"a": 5.922}, "sites": [["Ag", "3c", 0, 0.5, 0.5], ["V", "1b", 0.5, 0.5, 0.5], ["S", "4e", 0.2817, 0.2817, 0.2817]], "relaxed_in": "r²SCAN+rVV10", "starting_structure": "a calculated one, made by putting other elements into a structure from the Materials Project or the Crystallography Open Database and relaxing it with the learned potential PET-OMat"}, "values": {"electron_frohlich_coupling": null, "electron_polaron_binding_meV": null, "electron_polaron_mass_m_e": null, "hole_frohlich_coupling": 0.25, "hole_polaron_binding_meV": 9.5, "hole_polaron_mass_m_e": 0.78, "mean_longitudinal_polar_phonon_meV": 38}, "ground_state": {"method": "r²SCAN+rVV10", "program": "dft", "energy_above_hull_meV_per_atom": 58, "magnetic_order": "none"}, "notes_on_the_results": {"notes": ["ε∞ is 5.48 and ε₀ is 5.94, and 1/ε∞ − 1/ε₀, as a mean over directions, is 0.0143. The longitudinal polar modes that screen most lie between 18 and 50 meV.", "Electrons, at Γ: the conductivity mass is 5.0, and α uses ⟨√m⟩² = 5.7, over 2 bands. Summed over the polar modes, α is 0.66, and with a mean phonon of 38 meV the length √(ħ/2mω) is 4.2 Å. The polaron is bound by 25.4 meV, and its mass is 5.6. By direction and band, the masses run from about 3.6 to 11 or more, so one mass stands for them only roughly. So heavy a carrier, with so short a length, may really be a small polaron, which this model doesn't describe. None of these numbers for the electrons counts as a value, since in r²SCAN+rVV10 another valley at X, or a flat stretch of the band, lies within 0.05 eV of their edge, and the model leaves that out.", "Holes, at R: the conductivity mass is 0.75, and α uses ⟨√m⟩² = 0.81, over 3 bands. Summed over the polar modes, α is 0.25, and with a mean phonon of 38 meV the length √(ħ/2mω) is 11.2 Å. The polaron is bound by 9.5 meV, and its mass is 0.78. By direction and band, the masses run from about 0.51 to 2.9 or more, so one mass stands for them only roughly.", "With so narrow a calculated gap, ε∞ and a light band's mass can be far off, and the polarons' values with them.", "The remaining notes are on the crystal's structure and ground state.", "The crystal lies 58 meV per atom above another structure of this formula, one from our own calculations in space group Pmn2_1."]}, "run_times": {"this_property": ["r²SCAN+rVV10 finite-difference Γ-point phonons with their ground state (8 atoms, 108 k-points): 33 s on 16 vCPUs (Intel Xeon).", "r²SCAN DFPT permittivity and Born charges with their ground state (8 atoms, 108 k-points, further k-points of its own for the field's response): 45 s on 4 vCPUs (Intel Xeon).", "r²SCAN+rVV10 single point with band energies, 4 runs (8 atoms, 108 k-points): from 9 s (bands at 14 k-points) to 22 s (bands at 49 k-points) on 4 vCPUs (Intel Xeon), summing to 64 s.", "Together these used 16 vCPU-minutes."]}}